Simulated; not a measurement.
{"formula": "La2Rh4AgSb3", "space_group": "P-4m2", "property": "orbital make-up of the electronic states", "method": {"name": "r²SCAN, with Löwdin's projections of the states", "program": "our DFT code", "known_error": "In our tests on 61 crystals, our DFT code and VASP agreed within 0.05 eV on a centre and 1 point on a share nine times in ten, but another choice of orbitals often changes a share by 10 to 60% of itself, and typically moves a centre by 0.1 eV, or by 0.3 for an early metal's d and 0.7 for a metal's p."}, "notes": ["Our DFT code projects the states on free atoms' orbitals, made orthogonal by Löwdin's method, and our own script averages over energy, so counts and shares are approximate.", "A shell's centre is the mean energy of the middle 80% of its filled states, over all its element's atoms, and its marks are the means around their 10% and 90% points. Its count includes its share of the bonds, so a formally empty shell has one too.", "Energies are from the Fermi level, and states are counted down to −12 eV, or −17 for La 5d, Sb 5s and Sb 5p. A shell may have gaps between its marks, so its centre is a mean and needn't be a level. Weight in a distant band can pull a mark far out, and the centre too.", "Densities of states are of both spins, and are converged to about 5%, except beside narrow peaks and in dips. Those at the Fermi level are averaged over about 0.1 eV, so beside a steep edge they take in its tail.", "The rest of the states lies in shells that aren't named, such as most elements' outer s, or in no orbital, as between the atoms. Most metals' empty p shells aren't projected on, so their neighbours' counts and shares take in part of that weight.", "The d shell of La is wide enough to take in part of the neighbours' states, so its weight in the filled states and at the Fermi level can be too high.", "The f shell of La is empty in the free atom, so its count is mixed in from other states, and its weight in the filled states and at the Fermi level depends much on the projection.", "These states are calculated without spin–orbit coupling, which would split Sb 5p."], "values": {"filled_shells": {"La 5d": {"electrons_per_atom": 2.1, "centre_eV": -2.5, "lower_mark_eV": null, "upper_mark_eV": -0.4}, "La 4f": {"electrons_per_atom": 0.2, "centre_eV": -1.76, "lower_mark_eV": -4.6, "upper_mark_eV": -0.3}, "Rh 4d": {"electrons_per_atom": 8.5, "centre_eV": -2.5, "lower_mark_eV": -4.6, "upper_mark_eV": -1.1}, "Ag 4d": {"electrons_per_atom": 9.8, "centre_eV": -5.0, "lower_mark_eV": -5.6, "upper_mark_eV": -2.9}, "Sb 5s": {"electrons_per_atom": 1.5, "centre_eV": -10.26, "lower_mark_eV": -10.7, "upper_mark_eV": -6.4}, "Sb 5p": {"electrons_per_atom": 3.3, "centre_eV": -3.79, "lower_mark_eV": -5.5, "upper_mark_eV": -0.8}}, "states_at_the_fermi_level_per_eV_per_atom": 0.43, "mean_states_per_eV_per_atom_in_ranges_from_the_fermi_level": {"−1.5 to 0 eV": 0.68, "−0.3 to 0 eV": 0.46, "0 to 0.3 eV": 0.63, "0 to 1.5 eV": 0.52}, "shares_at_the_fermi_level_percent": {"Rh 4d": 48, "La 5d": 20, "Sb 5p": 19, "La 4f": 3, "Ag 4d": 1, "Sb 5s": 1, "the rest": 8}, "states_at_the_fermi_level_per_eV_per_atom_of_its_element": {"La 5d": 0.42, "La 4f": 0.064, "Rh 4d": 0.52, "Ag 4d": 0.054, "Sb 5s": 0.01, "Sb 5p": 0.28}}, "structure": {"cell": {"a": 4.395, "c": 11.006}, "sites": [["La", "2g", 0, 0.5, 0.2596], ["Rh", "1a", 0, 0, 0], ["Rh", "1b", 0.5, 0.5, 0], ["Rh", "2g", 0, 0.5, 0.6382], ["Ag", "1c", 0.5, 0.5, 0.5], ["Sb", "1d", 0, 0, 0.5], ["Sb", "2g", 0, 0.5, 0.8684]], "relaxed_in": "r²SCAN", "starting_structure": "a calculated one from the Alexandria database"}, "ground_state": {"method": "r²SCAN", "program": "our DFT code", "energy_above_hull_meV_per_atom": 0, "magnetic_order": "none"}, "notes_on_the_results": {"notes": ["Part of La 5d lies far down, among the s bands, which pull its lower mark down to −7.1 eV, so that isn't given as a value.", "Within 1.5 eV of the Fermi level the density of states, per eV and atom and averaged over about 0.1 eV, is highest (1.07) at the lower end of that range. Within 1.5 eV of the Fermi level it is lowest (0.35) at +1.20 eV."]}, "run_times": {"this_property": ["Our DFT code, r²SCAN single point with density of states (10 atoms, 256 k-points, 1,350-point k-mesh for the density of states): 40 s on 16 vCPUs (AMD EPYC)."]}}